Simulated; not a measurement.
{"formula": "Mg3NF3", "space_group": "Pm-3m", "property": "vacancy", "of": {"defect": "N vacancy", "charge": 0}, "method": {"name": "r²SCAN supercell, relaxed in a fixed cell", "program": "dft", "known_error": "In 25 pure metals the vacancy's energy was 0.3 eV from the measured one on average and up to 1.1 eV off, and five vacancies other than O's in compounds with a gap were 0.2 to 1.1 eV too low; no alloy or metallic compound was checked, and of magnetic compounds only two oxides, whose O vacancies were 0.3 and 0.9 eV too high."}, "notes": ["It is in a supercell of 84 atoms that repeats every 10.3 Å.", "In the compound the chemical potential of N is at most its element's, and wherever it is lower, the vacancy costs less by as much.", "This functional tends to spread electrons that may really be localised, with a distortion and a deep level, and no starting structure was made to localise a single one.", "Only the neutral defect was calculated, though in a crystal with a gap a charged one may cost less.", "The remaining notes are on the crystal's structure and ground state.", "The gap in r²SCAN is typically 20 to 30% too narrow, by our tests."], "caution": "Some of these results are doubtful; see the notes after them.", "structure": {"cell": {"a": 4.205}, "sites": [["Mg", "3c", 0, 0.5, 0.5], ["N", "1b", 0.5, 0.5, 0.5], ["F", "3d", 0.5, 0, 0]], "relaxed_in": "r²SCAN", "starting_structure": "a measured one from the Crystallography Open Database"}, "values": {"formation_energy_with_its_atom_put_in_its_element_eV": 6.38, "the_same_with_no_atom_moved_eV": 6.91, "element_as": "N₂ molecules", "change_of_net_moment_muB": null}, "ground_state": {"method": "r²SCAN", "program": "dft", "energy_above_hull_meV_per_atom": 0, "magnetic_order": "none"}, "notes_on_the_results": {"notes": ["Relaxing moves the nearest atoms: 6 Mg by 0.07 Å outwards.", "It has no moment in this cell, where both spins share an odd number of electrons equally, though a lone vacancy would have at least one unpaired. The crystal's gap in r²SCAN is 4.47 eV, and the vacancy leaves 2.0 electrons in it, about 0.8 eV above the valence band, and 1.0 electrons in the conduction band or near it. Electrons or holes crowd the band of so small a cell, and an estimate of that, 0.40 eV, has been taken off the energy. Even so, the vacancy's energy can lie 0.5 eV from a lone one's.", "A learned potential (PET-OMat) gave DFT its first guess, and found no other low minimum by pushing the atoms around this vacancy."]}, "run_times": {"this_property": ["The learned potential PET-OMat, relaxations of a supercell with a vacancy (83 atoms, 1 defect position): 88 s on 16 vCPUs (AMD EPYC).", "r²SCAN relaxation in a fixed cell, 2 runs (8 k-points): 15 s (84 atoms, 4 steps) and 33 s (83 atoms, 9 steps) on 16 vCPUs (AMD EPYC).", "r²SCAN single point, 4 runs (83 atoms): from 12 s (8 k-points) to 29 s (3×3×3 k-mesh) on 16 vCPUs (AMD EPYC), summing to 95 s.", "r²SCAN single point, 2 runs (7 atoms): 5 s (96 k-points) and 8 s (324 k-points) on 4 vCPUs (AMD EPYC).", "Together these used 62 vCPU-minutes.", "Its runs, timed or not, include those on the perfect crystal, but not any shared ones behind its element's energy."]}}